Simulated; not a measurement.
{"formula": "NaCuPdF6", "space_group": "P4_2nm", "property": "relaxed structure and formation energy", "method": {"name": "r²SCAN+U (U = 3 eV on Cu)", "program": "dft", "known_error": "On oxides, oxysalts and halides of mono- and divalent Cu in our tests, each left out of the fit of its elements' energies, it missed measured formation enthalpies by 0.02 eV per atom on average. Its competing phases and elements may have used any of our builds. Put on one zero, their energies agreed within 0.13 meV per atom in nine of ten, but about one magnetic run in fifty ended in another state."}, "notes": ["A learned potential took the relaxation's first steps, and DFT finished it. No distortion of lower symmetry was looked for, except any that an order of spins or orbitals brings, so the crystal may be unstable against one.", "The hull is built from a list of measured and predicted phases of these elements, in the same method. Most of those were relaxed by a learned potential and then loosely by DFT, which in a few left the potential's cell as it was.", "The energies of the metals with a U, and of O₂, F₂ and Cl₂, each have a shift that is fitted to measured formation enthalpies.", "A label such as F1 counts that element's sites, in the structure's order.", "The formation energy is relative to bcc Na, Cu's fitted energy, fcc Pd (ferromagnetic in r²SCAN, unlike the real metal; the moments lower that metal by about 10 meV per Pd atom) and F₂'s fitted energy.", "Our list of phases has no other structure of this formula, so none was compared.", "r²SCAN+U can choose the wrong magnetic order, or give one to a crystal that really has none.", "Where Cu is beyond divalent, the gap and the moments can be false: r²SCAN with a U gave both to LaCuO₃, whose films are paramagnetic metals (Wang et al., arXiv:2504.07369, 2025)."], "caution": "Some of these results are doubtful; see the notes after them.", "structure": {"cell": {"a": 4.759, "c": 9.866}, "sites": [["Na", "2a", 0, 0, 0], ["Cu", "2a", 0, 0, 0.3359], ["Pd", "2a", 0, 0, 0.6714], ["F", "4c", 0.1846, 0.1846, 0.5043], ["F", "4c", 0.2127, 0.2127, 0.1764], ["F", "4c", 0.2177, 0.2177, 0.8262]], "relaxed_in": "r²SCAN+U (U = 3 eV on Cu)", "before_relaxation": {"source": "a calculated one from the Alexandria database", "space_group": "P4_2nm", "cell": {"a": 4.925, "c": 9.744}, "sites": [["Na", "2a", 0, 0, 0], ["Cu", "2a", 0, 0, 0.3281], ["Pd", "2a", 0, 0, 0.6676], ["F", "4c", 0.178, 0.178, 0.5009], ["F", "4c", 0.2056, 0.2056, 0.1829], ["F", "4c", 0.2062, 0.2062, 0.8156]]}}, "values": {"formation_energy_eV_per_atom": -1.949, "energy_above_hull_meV_per_atom": 50, "band_gap_eV": 0.51, "gap_is_direct": false, "least_direct_gap_eV": 0.53, "density_g_per_cm3": 4.56, "volume_Å3_per_atom": 12.42, "magnetic_order": "antiferromagnetic", "kind_of_order_is_decided_in_this_method": true, "net_moment_μB_per_formula_unit": 0.0, "dimensions_of_bonding": 3, "is_polar": true, "nearest_neighbours_Å": {"Cu–F": 1.9, "Pd–F": 1.93, "Na–F": 2.12}, "neighbours": {"Na": "6 F (2 at 2.12, 2 at 2.25 and 2 at 2.26 Å) [NaF₆ octahedron, angles 79 to 100°]", "Cu": "6 F (2 at 1.90, 2 at 2.07 and 2 at 2.13 Å) [CuF₆ octahedron, uneven bonds, angles 74 to 101°]", "Pd": "6 F (2 at 1.93, 2 at 2.06 and 2 at 2.12 Å) [PdF₆ octahedron, angles 74 to 99°]", "F1": "1 Pd at 2.06 Å, 1 Cu at 2.07 Å and 1 Na at 2.12 Å", "F2": "1 Pd at 1.93 Å, 1 Cu at 2.13 Å and 1 Na at 2.25 Å", "F3": "1 Cu at 1.90 Å, 1 Pd at 2.12 Å and 1 Na at 2.26 Å"}, "shortest_distances_of_other_pairs_Å": {"Na–Pd": 3.24, "Cu–Pd": 3.31, "Na–Cu": 3.31}, "lowest_mixture_of_other_formulas": [{"formula": "Na2PdF6", "space_group": "P321", "share_of_atoms": 0.5, "formation_energy_eV_per_atom": -2.27, "structure_is_from": "the Materials Project"}, {"formula": "CuF2", "space_group": "P2_1/c", "share_of_atoms": 0.333, "formation_energy_eV_per_atom": -1.878, "structure_is_from": "the Materials Project"}, {"formula": "PdF2", "space_group": "Pa-3", "share_of_atoms": 0.167, "formation_energy_eV_per_atom": -1.426, "structure_is_from": "the Materials Project"}], "energy_above_that_mixture_meV_per_atom": 50}, "notes_on_the_results": {"notes": ["Through its 6 F, Na shares edges with 1 Cu and 1 Pd, and corners with 4 Cu and 4 Pd. Through its 6 F, Cu shares edges with 1 Na and 1 Pd, and corners with 4 Na and 4 Pd. Through its 6 F, Pd shares edges with 1 Na and 1 Cu, and corners with 4 Na and 4 Cu.", "The PdF₂ in the mixture lies 2 meV per atom below its usual form, which is in space group P4_2/mnm (COD 2310524).", "Occupations of the d shells' natural orbitals, out of 1 for each spin, with U = 3 eV on Cu: Cu, majority 1.00, 0.99 × 3, 0.98 and minority 1.00 × 2, 0.99, 0.98, 0.21.", "The electrons with a U may settle in several states, and this is the lowest that a search found in this cell.", "The band gap is indirect, from M to Z. The least direct gap lies at Γ.", "The crystal has moments on Pd, which has no U, and in our tests on such compounds the gap in r²SCAN+U was typically a third of HSE06's."]}, "run_times": {"relaxation_and_ground_state": ["The learned potential PET-MAD, first guess at the structure, which DFT may not use (18 atoms): 13 s on 4 vCPUs (AMD EPYC).", "r²SCAN+U single point (18 atoms, 75 k-points, spin-polarised): 89 s on 4 vCPUs (Intel Xeon).", "r²SCAN+U search for the lowest filling of the orbitals, 2 runs (18 atoms, 18 k-points, spin-polarised, light settings): 32 to 81 s each on 4 vCPUs (Intel Xeon).", "r²SCAN+U single point, 14 runs: from 16 s (18 atoms, 64 k-points, light settings) to 56 s (36 atoms, 32 k-points, spin-polarised, light settings) on 4 vCPUs (Intel Xeon), summing to 9.3 min.", "r²SCAN+U single point, 8 runs (spin-polarised): from 11 s to 30 s (both of those: 36 atoms, 32 k-points, light settings) on 16 vCPUs, summing to 2.6 min.", "r²SCAN+U relaxation (18 atoms, 192 k-points, spin-polarised, 9 steps): 76 s on 16 vCPUs (Intel Xeon).", "r²SCAN+U single point with band energies, 2 runs (18 atoms, 192 k-points, spin-polarised): 26 s (bands at 43 k-points) and 78 s (bands at 127 k-points) on 16 vCPUs (Intel Xeon).", "Together these used 2.4 vCPU-hours."]}}